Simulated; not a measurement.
{"series": "BH2N(C(CH3)(NCH(CH3)2))(CH(CH3)2)*, on the clean faces of conductors", "what_changes": "the face", "about": "These values are gathered from the members' own records, and the series may have further members that aren't given here. A pair of members is compared in the methods that have both. The methods disagree on it if two put it in opposite orders, each by more than any stated margin, and it's otherwise too close to tell if one is within that margin. Signs are counted likewise. A percentage is null where the mean size is within the margin. Agreement between methods doesn't show that they're right.", "quantities": [{"quantity": "the energy of BH2N(C(CH3)(NCH(CH3)2))(CH(CH3)2)(g) → BH2N(C(CH3)(NCH(CH3)2))(CH(CH3)2)*, in eV", "methods_and_checks": ["Plane-wave PAW DFT. rev-vdW-DF2 made the structures and vibrations, from starts that learned potentials proposed, and r²SCAN+rVV10, optB88-vdW and RPBE are single points on those structures. optB88-vdW is close kin to rev-vdW-DF2, so their agreement shows little, and RPBE has no dispersion, so it binds large fragments too weakly. A star marks what is adsorbed. Each fragment is alone in its cell on a clean face, where a film that grows is crowded and rough. Energies are electronic, with no zero-point energy unless they say so. Against 9 binding energies of H, O and small molecules on Ru, Rh and Ir, derived from measurements, the mean absolute error was 0.33 eV (29% of the mean size) in rev-vdW-DF2, 0.49 (43%) in r²SCAN+rVV10, 0.33 (29%) in optB88-vdW and 0.29 (25%) in RPBE. In rev-vdW-DF2, all of them were too strong. RPBE's error is mostly that of NH₃ and two alkanes, which it binds too weakly or not at all. In rev-vdW-DF2, 7 differences between them of over 0.2 eV (0.61 on average) were 25% off, and 100% had the right sign. So rev-vdW-DF2 missed our pass mark (0.2 eV and 25%, with differences under 50% off and 85% right in sign). Trends between faces are barely tested. No measured case had a halogen, a precursor or a large ligand, or was on Mo or a compound."], "members": [{"member": "Co(0001)", "rev-vdW-DF2": -2.28, "r²SCAN+rVV10": -2.66, "optB88-vdW": -2.28, "RPBE": 0.12}, {"member": "Cu(111)", "rev-vdW-DF2": -1.06, "r²SCAN+rVV10": -1.63, "optB88-vdW": -1.14, "RPBE": 0.97}], "agreement": {"margin": 0.05, "all methods but RPBE": {"on_each_member's_sign": {"agree": 2, "disagree": 0}, "on_each_pair's_order": {"agree": 1, "disagree": 0}}, "all methods": {"on_each_member's_sign": {"agree": 0, "disagree": 2}, "on_each_pair's_order": {"agree": 1, "disagree": 0}}, "r²SCAN+rVV10 against rev-vdW-DF2": {"on_each_member's_sign": {"agree": 2, "disagree": 0}, "on_each_pair's_order": {"agree": 1, "disagree": 0}, "mean_difference": -0.475, "mean_absolute_difference_as_percent_of_the_mean_size": 28.4, "mean_absolute_difference_in_changes_between_members_as_percent_of_their_mean_size": 15.6}, "optB88-vdW against rev-vdW-DF2": {"on_each_member's_sign": {"agree": 2, "disagree": 0}, "on_each_pair's_order": {"agree": 1, "disagree": 0}, "mean_difference": -0.04, "mean_absolute_difference_as_percent_of_the_mean_size": 2.4, "mean_absolute_difference_in_changes_between_members_as_percent_of_their_mean_size": 6.6}, "RPBE against rev-vdW-DF2": {"on_each_member's_sign": {"agree": 0, "disagree": 2}, "on_each_pair's_order": {"agree": 1, "disagree": 0}, "mean_difference": 2.21, "mean_absolute_difference_as_percent_of_the_mean_size": 132.6, "mean_absolute_difference_in_changes_between_members_as_percent_of_their_mean_size": 30.3}}}]}